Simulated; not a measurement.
{"formula": "RuS2", "space_group": "Pa-3", "property": "a U for most anions' p and metals' d shells, and the gap", "method": {"name": "ACBN0, starting from the crystal as relaxed in r²SCAN", "program": "Octopus 16.4; Quantum ESPRESSO 7.5", "run_in": "PBEsol+U by ACBN0", "as_run": ["Octopus calculated a U, less its J, for each shell below, from its own orbitals and occupations by ACBN0, self-consistently in PBEsol, without spin or spin–orbit coupling and with no atom moved."], "by_quantity": ["band gap: PBEsol with ACBN0's U's"], "in_general": "ACBN0 gives most anions' p shells and most metals' filled or filling d shells a U, from their Hartree–Fock energy, self-consistently in PBEsol without spin–orbit coupling. Its orbitals aren't orthogonalised, which can change gaps by 1 eV. A magnet starts from its ground state's order, and its orbitals' states aren't searched. On 67 crystals, four magnetic, our tests missed measured gaps by 0.5 eV on average, and by up to 2.4. Octopus calculates the U's and the bands, and Quantum ESPRESSO checks the gap with the same U's. Our own scripts read the gaps from them."}, "notes": ["Octopus calculated a U, less its J, for each shell below, from its own orbitals and occupations by ACBN0, self-consistently in PBEsol, without spin or spin–orbit coupling and with no atom moved.", "Hubbard U: Ru 4d 3.22 and S 3p 3.74 eV. No other shell gets one. A state counts towards a U by its share on that shell, so the U is smaller, often by half, where the shell's band mixes with another.", "The band edges were sought on the k-mesh, and at the ground state's own edges and nearest valleys."], "structure": {"cell": {"a": 5.632}, "sites": [["Ru", "4a", 0, 0, 0], ["S", "8c", 0.3878, 0.3878, 0.3878]], "relaxed_in": "r²SCAN", "starting_structure": "a measured one from the Crystallography Open Database"}, "values": {"band_gap_by_ACBN0_in_eV": 1.17, "mean_U_of_the_most_electronegative_anion's_p_shell_by_ACBN0_in_eV": 3.7}, "notes_on_the_results": {"notes": ["Band gap: those U's give 1.17 eV (Quantum ESPRESSO, which checks it, gives 1.17 eV). It is indirect, and the least direct one is 1.58 eV. In plain PBEsol, on the same structure, the gap is 0.64 eV."]}, "run_times": {"this_calculation": ["Octopus, PBEsol ACBN0 self-consistent DFT+U ground state with a second run without U (12 atoms, 4×4×4 k-mesh, 34×34×34 real-space grid): 25 min on 16 vCPUs (Intel Xeon)."]}}